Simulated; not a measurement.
{"formula": "Cs2Ni2Mo3O12", "space_group": "P2_13", "property": "effective masses", "method": {"name": "r²SCAN+U without spin–orbit coupling or phonons, as the bare bands' conductivity masses, averaged over each edge's carriers at 300 K", "program": "The DFT code and BoltzTraP2 26.3.1"}, "notes": ["The distance to the next band is the least at one k-point, among the states within 0.1 eV of the edge.", "The masses are averaged over magnetic domains.", "The moments are held in their order, which a real crystal may have lost at 300 K. Another order, even of nearly the same energy, can halve or double a heavy mass.", "These masses can depend strongly on the U, and with the same U two codes differed by a quarter in one of our tests. Real carriers in such a crystal may hop as small polarons, which are left out.", "The remaining notes are on the crystal's structure and ground state.", "In our tests on oxides of divalent Mn or Ni, the gap in r²SCAN with a U was mostly too narrow, by up to 1.8 eV.", "r²SCAN+U can choose the wrong magnetic order, or give one to a crystal that really has none."], "caution": "Some of these results are doubtful; see the notes after them.", "structure": {"cell": {"a": 10.776}, "sites": [["Cs", "4a", 0.0702, 0.0702, 0.0702], ["Cs", "4a", 0.2918, 0.2918, 0.2918], ["Ni", "4a", 0.5876, 0.5876, 0.5876], ["Ni", "4a", 0.8627, 0.8627, 0.8627], ["Mo", "12b", 0.0529, 0.7226, 0.1268], ["O", "12b", 0.0056, 0.5674, 0.1457], ["O", "12b", 0.0122, 0.9628, 0.7977], ["O", "12b", 0.0259, 0.8023, 0.2681], ["O", "12b", 0.08, 0.2102, 0.7351]], "relaxed_in": "r²SCAN+U (U = 2.4 eV on Ni and 2.7 eV on Mo)", "starting_structure": "a calculated one from the Materials Project"}, "values": {"electron_mass_mₑ": 37, "electron_density_of_states_mass_mₑ": 14, "effective_density_of_conduction_states_at_300_K_per_cm3": 1.3e+21, "conduction_bottom_at": "M", "distance_to_the_next_conduction_band_of_its_spin_eV": 0.0, "hole_mass_mₑ": 48, "hole_density_of_states_mass_mₑ": 12, "effective_density_of_valence_states_at_300_K_per_cm3": 1.1e+21, "valence_top_at": "X", "distance_to_the_next_valence_band_of_its_spin_eV": 0.0}, "ground_state": {"method": "r²SCAN+U", "program": "dft", "energy_above_hull_meV_per_atom": 0, "magnetic_order": "antiferromagnetic", "kind_of_order_is_decided_in_this_method": false}, "notes_on_the_results": {"notes": ["The remaining notes are on the crystal's structure and ground state.", "The magnetic order is undecided, since the lowest states are too close to rank with confidence."], "on_the_method": {"known_error": "We have no test on magnets or on bands as narrow as its electrons' and holes', whose masses depend strongly on the functional and the U, and whose real carriers often hop as small polarons."}}, "run_times": {"this_property": ["r²SCAN+U single point with band energies, 9 runs (76 atoms, 32 k-points, spin-polarised): from 4.5 min (bands at 20 k-points) to 26 min (bands at 108 k-points) on 16 vCPUs, summing to 2.4 h.", "BoltzTraP2, band interpolation and Boltzmann transport (76 atoms, 80 bands, 79 irreducible k-points): 7 s on 4 vCPUs (Intel Xeon).", "Together these used 38 vCPU-hours."]}}